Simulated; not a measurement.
{"formula": "Ta3N5", "space_group": "Cmcm", "property": "an insulator's band gap by Slater's half-occupation idea, a semilocal stand-in for GW", "method": {"name": "the DFT-1/2 method, starting from the crystal as relaxed in r²SCAN", "program": "VASP 6.6.1; Quantum ESPRESSO 7.5 for the free atoms' tabulated potentials", "run_in": "PBEsol-1/2", "in_general": "Ferreira, Marques and Teles's method (2008) adds to PBEsol the change in an atom's potential on losing half an electron, cut off to give the widest gap. It is self-consistent, without spin–orbit coupling. Quantum ESPRESSO's atomic code gives that change in the potential, and VASP the levels. Our own scripts trim the change, add it to the PAW data, choose the shells and radii, and find the band edges.", "caveats": ["Its base functional and its rule for d shells were kept here partly because the alternatives overshot measured gaps further, and this crystal may have been among those compared."]}, "structure": {"cell": {"a": 3.873, "b": 10.261, "c": 10.296}, "sites": [["Ta", "4c", 0, 0.1968, 0.25], ["Ta", "8f", 0, 0.1333, 0.56], ["N", "4c", 0, 0.763, 0.25], ["N", "8f", 0, 0.047, 0.1188], ["N", "8f", 0, 0.3079, 0.0741]], "relaxed_in": "r²SCAN", "starting_structure": "a measured one from the Crystallography Open Database"}, "values": {"band_gap_in_PBEsol-1/2_in_eV": 2.89, "excess_of_the_least_direct_gap_over_the_band_gap_in_PBEsol-1/2_in_eV": 0.2}, "notes_on_the_results": {"notes": ["Band gap in PBEsol-1/2, by VASP, on the structure that r²SCAN gave: 2.89 eV, indirect, from a point near k = (0.29, 0, 0) to the zone-boundary point k = (0, 1, 0). The least direct gap is 3.09 eV, at a point near k = (0, 0.33, 0). Here k is in the reciprocal axes of the conventional cell.", "In plain PBEsol, the valence top's projection on the atoms' orbitals is 86% N p. Half an electron was taken from N 2p.", "The radius was scanned on a coarser k-mesh, where plain PBEsol gives a gap of 1.16 eV. With N 2p's potential cut off at 1.33, 1.55 and 1.82 Å, the gap is 2.82, 2.84 and 2.29 eV, so 1.44 Å was taken, at the peak of a curve through those.", "With the correction, the projection is 88% N p at the valence top, and 96% Ta d at the conduction bottom.", "Band gap in r²SCAN itself, by our DFT code in the ground state: 1.60 eV, indirect, from a point near k = (0.29, 0, 0) to the zone-boundary point k = (0, 1, 0)."]}, "run_times": {"this_calculation": ["VASP, PBEsol-1/2 ground state and band-edge search, with the coarser runs that choose the correction (16 atoms, 48 k-points): 8.5 min on 16 vCPUs (AMD EPYC)."]}}